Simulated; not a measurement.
{"formula": "FeAsO4", "space_group": "I-4", "property": "magnetocrystalline anisotropy and orbital moments", "method": {"name": "r²SCAN with spin–orbit coupling, in the projected form, by second variation", "program": "dft", "known_error": "On insulators with first-row d³ or high-spin d⁵ ions in our tests, it missed the measured anisotropy by up to 0.35 meV per magnetic atom. On eight of those in the DFT code, second variation missed by up to 0.13 meV, which was half of that crystal's measured value, and gave the wrong sign for one with a tiny anisotropy. r²SCAN has no unique form for spins that can tilt. On 60 random magnets with small cells, in the DFT code but with older PAW data and coarser k-meshes, the spin–orbit part in its multicollinear form, which we trust less, differed from the projected form's by a median of 21%, and had the other sign for 6. In the projected form, second variation came within 10% of self-consistent runs for 56 of the 58 of those that had both."}, "notes": ["The anisotropy is for 0 K, and includes the dipolar energy. We haven't tested the orbital moments against measurements.", "The remaining notes are on the crystal's structure and ground state.", "In our tests on oxides, the gap in r²SCAN with a U missed measured ones by 0.5 eV on average, and was about as often too wide as too narrow.", "r²SCAN+U can choose the wrong magnetic order, or give one to a crystal that really has none."], "caution": "Some of these results are doubtful; see the notes after them.", "structure": {"cell": {"a": 5.233, "c": 7.803}, "sites": [["Fe", "2a", 0, 0, 0], ["As", "2c", 0, 0.5, 0.25], ["O", "8g", 0.1341, 0.2696, 0.1294]], "relaxed_in": "r²SCAN+U (U = 2.5 eV on Fe)", "starting_structure": "a calculated one from the Alexandria database"}, "values": {"anisotropy_constant_MJ_per_m3": -0.2, "anisotropy_energy_meV_per_magnetic_atom": -0.14, "easy_plane_at_right_angles_to": "c", "direction_is_clear_of_the_known_error": false, "orbital_moments_μB": {"spins along c": {"Fe": 0.013}, "spins along a": {"Fe": 0.014}}}, "ground_state": {"method": "r²SCAN+U", "program": "dft", "energy_above_hull_meV_per_atom": 46, "magnetic_order": "antiferromagnetic"}, "notes_on_the_results": {"notes": ["In the calculated order, spins are parallel out to 5.23 Å, and opposed in all of the Fe–Fe pairs at 5.38 Å and in none at 7.40 Å. The real crystal's pattern can be another.", "Spin–orbit coupling is added to the collinear state by second variation. In r²SCAN the spin moments within atomic spheres are Fe ±3.75, O ±0.13 μB. This calculation leaves out the U, so its moments and gap differ from the ground state's. Without spin–orbit coupling, and on a rough k-mesh, the gap is about 2.6 eV.", "The spins come out lying in the plane at right angles to c. Along c they cost 0.136 meV per magnetic atom more, so K = −0.204 MJ/m³. In our tests on insulators semilocal functionals have missed by as much as this K, so which direction is easiest is in some doubt.", "In meV per magnetic atom, the energy along a less that along c is made of −0.085 from spin–orbit coupling in second variation and −0.051 from the dipolar fields between the atoms (without a sample's shape). Half the change in each element's spin–orbit energy is Fe −0.069, As −0.013, O −0.003. That splits what two elements cause together equally between them, and would add up to the first part if second order were exact.", "Orbital moments are means over a site's atoms, projected on orthogonalised (Löwdin) atomic orbitals, in second variation, and positive where parallel to the atom's spin.", "The dipolar part is summed over the spin density of the run without spin–orbit coupling. It leaves out each atom's field on itself, taking an atom to be all the points that lie nearest to it. With touching spheres as the atoms, it would be −0.047 meV per magnetic atom, in place of −0.051.", "In its projected form, r²SCAN sees the spin density only along the direction that is being tested, so a tilt of the spins away from that direction has no exchange field.", "The finest k-mesh has 432 points, with a smearing of 0.05 eV. The directions are compared by their free energies at that smearing. The PAW data and the cutoff, of 594 eV, are the defaults of the DFT code.", "The remaining notes are on the crystal's structure and ground state.", "The crystal lies 46 meV per atom above another structure of this formula, one from our own calculations in space group Pbcn.", "Another structure of this formula, a measured one (COD 1544550) in space group P2_1/c, lies 44 meV per atom below the crystal."]}, "run_times": {"this_property": ["r²SCAN single point (12 atoms, 54 k-points, spin-polarised): 18 s on 4 vCPUs (Intel Xeon).", "NumPy and SciPy, dipolar sum over the spin density: 9 s on 4 vCPUs (Intel Xeon).", "r²SCAN single point with force-theorem magnetic anisotropy, continued from the converged state (12 atoms, 54 k-points, 432-point k-mesh for the non-self-consistent bands, spin-polarised): 3.7 min on 4 vCPUs (Intel Xeon).", "Together these used 17 vCPU-minutes."]}}